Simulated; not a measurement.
{"formula": "Rb2Cu2NpTe4", "space_group": "C2/m", "property": "Bader charges", "method": {"name": "r²SCAN+rVV10, with Bader's analysis of the density", "program": "our DFT code", "known_error": "In our tests on over 100 crystals, our DFT code's and VASP's mean charges of an element differed by 0.01 e in the median, and by about 0.3 e at most, in perchlorates, where our DFT code's match a calculation with all the electrons."}, "notes": ["Sites are numbered by element in the order of the structure's list, and are given only where an element's atoms differ by 0.05 e or more.", "A Bader charge is not an oxidation state: in a salt it's usually smaller, and in an alloy it also counts how the atoms share the space.", "Our own script averages the atoms' charges, and gives any maximum of the density on a bond between two like atoms of a non-metal or metalloid to those atoms.", "The values leave out spin–orbit coupling.", "The remaining notes are on the crystal's structure and ground state.", "A partly filled 5f shell has several states in r²SCAN, and a calculation can end in one that is up to 0.1 eV per atom above the lowest, with another gap and another ranking of the magnetic orders.", "The ground state's moments on neptunium are the spins alone, without the orbital moments that spin–orbit coupling brings. The real moments on neptunium, and their order, may be quite different, or they may vanish.", "r²SCAN+rVV10 can choose the wrong magnetic order, or give one to a crystal that really has none."], "caution": "The crystal's structure or ground state is in some doubt; see the notes after the results.", "values": {"mean_charges_e": {"Rb": 0.78, "Cu": 0.22, "Np": 1.68, "Te": -0.91}, "charges_of_unlike_sites_e": {"Te1": -0.83, "Te2": -1.0}, "mean_basin_volumes_Å3": {"Rb": 28.9, "Cu": 16.0, "Np": 21.9, "Te": 42.0}}, "structure": {"cell": {"a": 15.854, "b": 4.36, "c": 8.569, "beta": 109.13}, "sites": [["Rb", "4i", 0.1356, 0, 0.5588], ["Cu", "4i", 0.3188, 0, 0.0111], ["Np", "2a", 0, 0, 0], ["Te", "4i", 0.2005, 0, 0.1729], ["Te", "4i", 0.4776, 0, 0.2355]], "relaxed_in": "r²SCAN+rVV10", "starting_structure": "a calculated one from the Alexandria database"}, "ground_state": {"method": "r²SCAN+rVV10", "program": "our DFT code", "energy_above_hull_meV_per_atom": 3, "magnetic_order": "antiferromagnetic"}, "notes_on_the_results": {"notes": ["The remaining notes are on the crystal's structure and ground state.", "The ground state's band edges weren't searched for again with spin–orbit coupling, so its gap with that may be too wide.", "In r²SCAN+rVV10, a gap as narrow as this crystal's is often half the real one, or less."]}, "run_times": {"this_property": ["Our DFT code, r²SCAN+rVV10 single point with Bader charges (18 atoms, 200 k-points, spin-polarised): 5.1 min on 16 vCPUs (Intel Xeon)."]}}